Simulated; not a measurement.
{"formula": "CeCuAl", "space_group": "P-62m", "property": "surface energy and work function", "of": {"face": "(0 0 0 1)", "terminations": ["Cu2Al3, with Ce3Cu at 2.12 Å beneath it as cut", "Ce3Cu, with Cu2Al3 at 2.12 Å beneath it as cut"]}, "method": {"name": "r²SCAN on a slab", "program": "dft", "known_error": "In our r²SCAN tests on four faces of Fe and Ni, work functions were 0.25 to 1.0 eV too low, and Fe's mean surface energy matched measurement; other magnets' are untested."}, "notes": ["The slab was started in the crystal's magnetic order, and no other was tried at the face.", "Its f electrons can settle in other orbitals than the crystal's, which isn't checked directly. In our tests that moved a metal's surface energy by about 0.1 J/m², and made an oxide's far too high.", "The surface stress is rough: in our test on one face of a metal, it went from 0.8 to 1.9 N/m with the mesh and the thickness.", "The moments are sizes, for each element's outermost atoms, however deep those lie. Each is within a sphere whose radius is about 0.4 of its atom's shortest bond, so a change in that bond at the face changes the value by that alone.", "The cut breaks 21.0 Ce–Al (3.23 to 3.34 Å), 14.0 Ce–Cu (2.97 to 2.99 Å) and 7.0 Cu–Al (2.66 Å) bonds per nm², for the two new faces together.", "The slab's two sides differ, so its energy and stress are their means, and any pair of numbers is in the order of the terminations.", "The slab is bare and stoichiometric. A learned potential (PET-OMat) chose its cut and starting positions, from which r²SCAN relaxed it, with its middle held. A reconstruction may have been missed, and no other thickness was tried.", "The remaining notes are on the crystal's structure and ground state.", "r²SCAN leaves the 4f electron of trivalent Ce at the Fermi level, which can make an insulator a metal. A partly filled 4f shell has several states in r²SCAN, and a calculation can end in one that is up to 0.1 eV per atom above the lowest.", "r²SCAN can give a metal moments that are too large, or that the real one lacks, and can choose the wrong order."], "caution": "Some of these results are doubtful; see the notes after them.", "structure": {"cell": {"a": 7.035, "c": 4.231}, "sites": [["Ce", "3f", 0.4238, 0, 0], ["Cu", "1a", 0, 0, 0], ["Cu", "2d", "1/3", "2/3", 0.5], ["Al", "3g", 0.7701, 0, 0.5]], "relaxed_in": "r²SCAN", "starting_structure": "a calculated one from the Materials Project", "slab": {"atoms": 54, "thickness_A": 12.7, "surface_cell": {"a": 7.04, "b": 12.18, "gamma": 90.0}}}, "values": {"mean_surface_energy_J_per_m2": 1.37, "work_function_eV": [4.34, 3.04], "mean_tensile_surface_stress_averaged_over_directions_N_per_m": 1.6, "outer_atoms_move_out_from_slab_middle_A": [{"Cu": -0.01, "Al": -0.04}, {"Ce": 0.0, "Cu": -0.19}], "moment_within_spheres_of_topmost_atoms_μB": [{"Ce": 0.88}, {"Ce": 1.11}], "their_moment_within_spheres_in_the_crystal_μB": [{"Ce": 0.92}, {"Ce": 0.92}]}, "ground_state": {"method": "r²SCAN", "program": "dft", "energy_above_hull_meV_per_atom": 5, "magnetic_order": "antiferromagnetic"}, "notes_on_the_results": {"notes": ["Those differ slightly, which adds to the error of any difference between the runs, and can by itself fail a check.", "The remaining notes are on the crystal's structure and ground state.", "The crystal lies 5 meV per atom above another structure of this formula, one built by analogy with a form of CeAuAl, in space group Pnma.", "In its magnetic order, a distortion shifts atoms by up to 0.01 Å, which is averaged out in the structure that is given."]}, "run_times": {"this_property": ["The learned potential PET-OMat, first guess at the structure, which DFT may not use (18 atoms): 7 s on 4 vCPUs (AMD EPYC).", "The learned potential PET-OMat, screening and relaxations of candidate slabs, 5 runs: from 22 s (at most 96 atoms, 1 face) to 3.4 min (at most 96 atoms, 9 faces) on 16 vCPUs, summing to 8.2 min.", "r²SCAN relaxation in a fixed cell, with its SCF unconverged, 3 runs (spin-polarised, cell with vacuum): from 11 min (18 atoms, 54 k-points) to 47 min (36 atoms, 27 k-points) on 16 vCPUs (Intel Xeon), summing to 86 min.", "r²SCAN relaxation in a fixed cell, 3 runs (spin-polarised, cell with vacuum): from 36 min (18 atoms, 54 k-points, 5 steps) to 3.4 h (36 atoms, 27 k-points, 7 steps) on 32 vCPUs (Intel Xeon), summing to 6.4 h.", "r²SCAN single point (18 atoms, 104 k-points, spin-polarised, cell with vacuum): 56 min on 16 vCPUs (Intel Xeon).", "r²SCAN single point, 5 runs (spin-polarised): from 20 min (18 atoms, 650 k-points) to 3.5 h (36 atoms, 65 k-points, cell with vacuum) on 32 vCPUs (Intel Xeon), summing to 7.5 h.", "r²SCAN relaxation in a fixed cell (54 atoms, 18 k-points, spin-polarised, cell with vacuum, 6 steps): 31 min on 16 vCPUs (Intel Xeon).", "r²SCAN single point (54 atoms, 40 k-points, spin-polarised, cell with vacuum): 1.8 h on 16 vCPUs (Intel Xeon).", "r²SCAN single point, with its SCF unconverged, 2 runs (36 atoms, 65 k-points, spin-polarised, cell with vacuum): 93 min to 1.9 h each on 16 vCPUs.", "Together these used 576 vCPU-hours.", "These runs were for 4 cuts of its faces together."]}}